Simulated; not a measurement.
{"formula": "LaMoO4", "space_group": "Cmcm", "property": "refractive index and optical absorption", "method": {"name": "r²SCAN+U by independent particles, moved to HSE06's gap, without excitons, local fields, phonons or spin–orbit coupling", "program": "dft", "known_error": "We have no test on magnets, and in our tests on 54 other crystals with direct gaps over 1.2 eV, it missed the refractive index measured below the gap by 3% on average."}, "notes": ["Those differ slightly, which adds to the error of any difference between the runs, and can by itself fail a check.", "In a magnet one shift for all transitions is crude, and those within an ion's own shell, which colour many such crystals, are missing. r²SCAN+U misplaces the f levels of La, so the transitions from or to them are unreliable.", "The onsets share the error of HSE06's gap. In our one test on a magnet of a 4d or 5d metal HSE06's gap was about 2 eV wider than the measured one, and in 44 magnetic insulators of 3d metals it missed by 0.7 eV on average.", "The remaining notes are on the crystal's structure and ground state.", "The gap in r²SCAN+U may be too narrow, but a U on Mo or W can also open a gap in a crystal that is really a metal.", "r²SCAN+U can choose the wrong magnetic order, or give one to a crystal that really has none.", "A U can give moments to a compound with one d electron that really has none, as it does the metal SrVO₃, and VO₂, whose ions really pair."], "caution": "Some of these results are doubtful; see the notes after them.", "values": {"refractive_index_at_long_wavelengths": 2.12, "electronic_permittivity": 4.51, "refractive_index_at_589_nm": 2.23, "refractive_index_at_589_nm_by_polarisation": {"along a": 2.26, "along b": 2.24, "along c": 2.19}, "birefringence_at_long_wavelengths": 0.08, "birefringence_at_589_nm": 0.067, "abbe_number": null, "onset_of_direct_absorption_at_1_per_μm_eV": 2.21, "onset_above_band_gap_eV": 0.32, "onset_of_direct_absorption_at_10_per_μm_eV": 3.49, "direct_absorption_at_589_nm_per_μm": 0.52, "efficiency_of_an_ideal_solar_cell_0.5_μm_thick_by_direct_absorption_percent": 9.7}, "structure": {"cell": {"a": 3.953, "b": 10.797, "c": 8.573}, "sites": [["La", "4a", 0, 0, 0], ["Mo", "4c", 0, 0.2988, 0.25], ["O", "4c", 0, 0.134, 0.25], ["O", "4c", 0, 0.8479, 0.25], ["O", "8f", 0, 0.3808, 0.0564]], "relaxed_in": "r²SCAN+U (U = 2.7 eV on Mo)", "starting_structure": "a calculated one from the Alexandria database"}, "ground_state": {"method": "r²SCAN+U", "program": "dft", "energy_above_hull_meV_per_atom": 54, "magnetic_order": "antiferromagnetic"}, "notes_on_the_results": {"notes": ["Every transition is moved up by 0.38 eV, which makes the least direct gap 2.00 eV, as in HSE06. The band gap in HSE06 is 1.90 eV, and without phonons nothing is absorbed between the two.", "The transition across r²SCAN+U's least direct gap is weak: its Kane energy 2|p|²/m is 0.01 eV, as a mean over polarisations (0.00 along a, 0.00 along b and 0.04 along c). The first transition at that point whose mean Kane energy is 1 eV or more lies 2.60 eV higher.", "Some polarisation reaches 1 per μm at 2.06 eV, but from 2.53 to 3.21 eV none does, and only at 3.32 eV do they all. By axis, it is first reached at 3.22 eV along a, 2.26 eV along b and 2.06 eV along c. In between, the strongest absorption falls back to 0.34 per μm, at 2.94 eV.", "Up to 9 eV, the mean ε₂, smoothed, has 5 peaks, of which the lowest in energy and the most prominent are 0.19 at 2.3 eV, 3.4 at 5.0 eV, 6.4 at 6.8 eV and 5.5 at 8.3 eV.", "Light of 589 nm lies above the direct gap, so the index there is the real part of a complex one, which we haven't tested and which can change fast with the wavelength. The mean index rises by 0.0290 from 656 to 486 nm, for an Abbe number of 42.5, which doesn't count, since the crystal absorbs at or near those wavelengths.", "Sunlight (AM1.5G) offers 17.0 mA/cm² above the band gap of 1.90 eV, of which a film 500 nm thick on a mirror, with no reflection at its front, absorbs 6.7 by direct transitions. With only the radiative loss of a perfect absorber with that gap, a film's efficiency would be 9.7%.", "The order of its spins splits polarisations that the given structure makes alike, so the spread of the onsets is unsure, and the birefringence may owe something to that order.", "A weaker band lies below the main absorption, and the onset at 1 per μm may be either's.", "HSE06 can hold up moments and open a false gap in a compound of a 4d or 5d metal that is really a metal, as many ruthenates and molybdates are.", "The remaining notes are on the crystal's structure and ground state.", "The crystal's relaxation began in space group P2_1/c with 24 atoms in the primitive cell, and ended within 0.03 Å of the higher symmetry of space group Cmcm.", "Another structure of this formula, one from Alexandria in space group C2/c, lies 44 meV per atom below the crystal."]}, "run_times": {"this_property": ["HSE06 single point with band energies (24 atoms, 24 k-points, bands at 6 k-points, spin-polarised): 1.9 min on 16 vCPUs (AMD EPYC).", "PBEsol+U single point, 2 runs (24 atoms, 6 k-points, spin-polarised): 12 to 13 s each on 4 vCPUs (AMD EPYC).", "PBEsol+U search for the lowest filling of the orbitals (24 atoms, 6 k-points, spin-polarised, light settings): 80 s on 4 vCPUs (AMD EPYC).", "HSE06 single point with band energies (24 atoms, 24 k-points, bands at 6 k-points, spin-polarised): 15 min on 16 vCPUs (AMD EPYC).", "r²SCAN+U single point with independent-particle optics, 2 runs (24 atoms, 120 k-points, spin-polarised): 88 s (1 k-point for the optics, 104 empty bands) and 58 min (145 empty bands) on 16 vCPUs (AMD EPYC).", "Together these used 21 vCPU-hours."]}}